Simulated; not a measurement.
{"formula": "CaCo2Si", "space_group": "R-3m", "property": "electric field gradients and quadrupole couplings", "method": {"name": "r²SCAN", "program": "dft", "known_error": "In our tests on 74 crystals, none a known magnet or with a U, 83 quadrupole couplings lay typically 10% from the measured ones, but small ones can be far off, and in four salts with nearly degenerate d orbitals Fe's Mössbauer splittings were mostly 1.6 to 3 times too large."}, "notes": ["The gradients are for atoms at rest. Vzz is the tensor's principal value of largest size. A coupling is the size of eQVzz/h, for the isotope's tabulated quadrupole moment Q (Stone, IAEA, INDC(NDS)-0833, 2021).", "The gradients are those of the magnetic state, whose order, uneven filling of the orbitals or slight distortion can give a site a gradient or an asymmetry that the structure's symmetry forbids. Where it makes a site's atoms differ, the largest is given. An NQR line leaves out the hyperfine field of that order, which would split it.", "The remaining notes are on the crystal's structure and ground state.", "r²SCAN puts the magnetic metals Cr, Fe and Co too low in energy beside many of their compounds, so one that has been made can seem unstable, most of all where that element is among its competing phases.", "r²SCAN can give a metal moments that are too large, or that the real one lacks, and can choose the wrong order."], "caution": "Some of these results are doubtful; see the notes after them.", "values": {"sites": {"Ca": {"Vzz_1e21_V_per_m2": -4.76, "asymmetry": 0.0, "isotope": "43Ca", "quadrupole_coupling_size_MHz": 4.7, "highest_NQR_line_MHz": 1.01}, "Co": {"Vzz_1e21_V_per_m2": 4.37, "asymmetry": 0.0, "Vzz_axis": "along c", "isotope": "59Co", "quadrupole_coupling_size_MHz": 44.4, "highest_NQR_line_MHz": 9.52}, "Si": {"Vzz_1e21_V_per_m2": 6.07, "asymmetry": 0.0}}}, "structure": {"cell": {"a": 4.034, "c": 15.282}, "sites": [["Ca", "3a", 0, 0, 0], ["Co", "6c", 0, 0, 0.1797], ["Si", "3b", 0, 0, 0.5]], "relaxed_in": "r²SCAN", "starting_structure": "a calculated one from the Alexandria database"}, "ground_state": {"method": "r²SCAN", "program": "dft", "energy_above_hull_meV_per_atom": 45, "magnetic_order": "ferromagnetic"}, "notes_on_the_results": {"notes": ["By Löwdin's projections, Co's d orbitals hold 7.85 electrons, and dxy + dx²−y² − (dxz + dyz)/2 − dz² is −0.20, with z along the axis of Vzz. These counts move charge from anions to cations, so they compare only between sites with like neighbours, and to about 0.03 electron. A positive imbalance makes Vzz more positive, but uneven p orbitals, which aren't counted, often outweigh it.", "At Ca and Si, a coarser mesh of k-points may change the gradient by up to a quarter, or by 0.04 × 10²¹ V/m² where it is small."]}, "run_times": {"this_property": ["r²SCAN single point with electric field gradients, 2 runs (4 atoms, spin-polarised): 33 s (5,600 k-points) and 70 s (15,680 k-points) on 16 vCPUs (AMD EPYC).", "r²SCAN single point (4 atoms, 4,000 k-points, spin-polarised): 24 s on 16 vCPUs (AMD EPYC).", "Together these used 34 vCPU-minutes."]}}